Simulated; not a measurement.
{"formula": "ZnWO4", "space_group": "P2/c", "property": "point defect", "of": {"defect": "interstitial Zn"}, "method": {"name": "DD-RSH-CAM supercell at one k-point, with the atoms held where r²SCAN left them after a search in PBEsol, and corrected for its size, with a higher spin's energy counted from its closed shell's by a second code", "program": "VASP 6.6.1, with our DFT code for the band gap and the permittivities, our DFT code for the energy of a higher spin against its closed shell, and pydefect 0.10.1 for the correction", "known_error": "This sort of defect wasn't checked systematically, but donors' levels deeper than 0.1 eV were 0.4 eV from measured ones on average, and anion vacancies' 0.2 eV. None of those checks against measurement had a state whose energy was counted from its closed shell's by a second code, as one is here."}, "notes": ["Charges from +2 to 0 were calculated, in a supercell of 96 atoms whose images lie 11.0 Å apart. There, at one mean-value k-point, away from Γ, VASP relaxed six defect structures with PBEsol, and then, with r²SCAN, the best at each charge that the defect held. A relaxation stops, often at its first step in the second functional, once it is predicted to gain under 4 meV more in the first or 8 meV in the second, and that gain is counted. One that runs out of steps may have up to 50 meV left. The size correction (after Kumagai and Oba) uses a static permittivity of 14 to 22 by axis.", "VASP then ran DD-RSH-CAM on three of the defect's structures and on the perfect cell, with the atoms held. Those are the states that were stable in r²SCAN or might become so, and the hybrid hasn't tested any other charge. The valence-band top is the perfect cell's highest level, moved by r²SCAN's step from its k-point to the true top, and the gap of 5.5 eV is DD-RSH-CAM's by our DFT code. These values leave out spin–orbit coupling, which hardly changes the ground state's gap. DD-RSH-CAM's share of exact exchange falls from 100% at short range to 20% at long range, which is the inverse of the crystal's electronic permittivity, and is half way between at 0.3 Å. Where a band edge is made of d levels whose shell isn't full, DD-RSH-CAM's gap can be far too wide: by 1 to 3 eV in the monoxides from MnO to NiO (Liu et al., 2020, J. Phys.: Condens. Matter 32, 015502). In our tests it is 0.7 eV too wide in TiO₂, whose shell is empty, and in LiCoO₂, whose cobalt has no moment, it is 6.5 eV where HSE06 gives 4.2.", "The remaining notes are on the crystal's structure and ground state.", "In a wide-gap oxide of Ti, V, Nb, Ta, Mo or W, the gap in r²SCAN is typically 0 to 15% below the measured edge of absorption, by our tests."], "caution": "Some of these results are doubtful; see the notes after them.", "structure": {"cell": {"a": 4.675, "b": 5.725, "c": 4.912, "beta": 90.56}, "sites": [["Zn", "2e", 0, 0.1795, 0.25], ["W", "2f", 0.5, 0.683, 0.25], ["O", "4g", 0.2438, 0.124, 0.5969], ["O", "4g", 0.2832, 0.394, 0.0635]], "relaxed_in": "r²SCAN", "starting_structure": "a measured one from the Crystallography Open Database"}, "values": {"host_band_gap_eV": 5.48, "stable_charges": [2, 1, 0], "further_charges_may_be_stable": true, "transition_levels": [{"charges": "+2/+1", "above_valence_band_eV": 4.23, "below_conduction_band_eV": 1.25}, {"charges": "+1/0", "above_valence_band_eV": 4.36, "below_conduction_band_eV": 1.13}]}, "ground_state": {"method": "r²SCAN", "program": "our DFT code", "energy_above_hull_meV_per_atom": 0, "magnetic_order": "none"}, "notes_on_the_results": {"notes": ["As the Fermi level rises through the gap, the defect's charge goes from +2 to +1, then 0. (+2/+1) lies 4.23 eV above the valence-band top and 1.25 eV below the conduction-band bottom. (+1/0) lies 4.36 eV above the valence-band top and 1.13 eV below the conduction-band bottom. No negative state was found to be stable in the gap.", "At a charge of +2, it has 6 O at 2.03 to 2.07 Å. At a charge of +1, with one unpaired electron and 67% of the atoms' spin on two W, it has 6 O at 2.02 to 2.07 Å. At a charge of 0, with two unpaired electrons and 70% of the atoms' spin on two W, it has 6 O at 2.02 to 2.08 Å.", "Where a closed shell's last filled and first empty orbitals lay close in energy and were at least partly localised, our DFT code relaxed it in r²SCAN both without spin and as a triplet. For the charge of 0, where they lay 0.13 eV apart, the triplet lies 0.28 eV higher than the closed shell once the spread carriers have moved with the band edges (0.13 eV lower before). So the spin at 0 is unsure in r²SCAN. Our DFT code then ran DD-RSH-CAM on both spins, each held at its own structure in r²SCAN. The higher spin's energy is VASP's for the closed shell plus our DFT code's difference, and its atoms' spins are our DFT code's, by Hirshfeld's partition. In DD-RSH-CAM the triplet at 0 is 0.69 eV lower than the closed shell, and takes its place. No state with opposed spins and no net moment was sought.", "At a charge of 0, DD-RSH-CAM leaves a force of 2.0 eV/Å, net of any in the perfect cell, on an atom, so that state might gain up to some tenths of an eV by relaxing.", "No run was made at a negative charge, since the search stops where PBEsol shows no level of the defect's own for more electrons, so such a state isn't ruled out.", "Each charge's spin was chosen in PBEsol, unless a triplet was run as above, and at a k-point that splits degenerate levels, so a higher one may be the true one. Only its likeliest places were calculated, so a lower one may have been missed. Only the nearest neighbours are listed, so longer bonds may be left out.", "The charge +1 is stable by only 0.06 eV, which is within this method's error, so it may not be stable at all.", "The remaining notes are on the crystal's structure and ground state.", "Learned potentials relaxed some other structures of this formula and put them higher, and DFT didn't calculate them, so one may still be lower."]}, "run_times": {"this_property": ["Our DFT code, r²SCAN DFPT permittivity and Born charges with their ground state (12 atoms, 72 k-points, further k-points of its own for the field's response): 13 s on 4 vCPUs (Intel Xeon 6975P-C).", "Our DFT code, RPA@r²SCAN dielectric matrix at one q-point with its ground state (12 atoms, 4 k-points, 1,180 empty bands, 150 eV screening cutoff): 11 s on 16 vCPUs (AMD EPYC).", "Our DFT code, DD-RSH-CAM single point (12 atoms, 48 k-points): 24 s on 16 vCPUs (AMD EPYC).", "Our DFT code, DD-RSH-CAM's screened stand-in single point with band energies (12 atoms, 48 k-points, bands at 5 k-points): 52 s on 16 vCPUs (AMD EPYC).", "Our DFT code, r²SCAN single point (12 atoms, 72 k-points): 9 s on 4 vCPUs (Intel Xeon Platinum 8259CL).", "Our DFT code, HSE06 single point with band energies (12 atoms, 48 k-points, bands at 5 k-points): 36 s on 16 vCPUs (AMD EPYC).", "Our DFT code, r²SCAN single point with band energies (12 atoms, 160 k-points, bands at 4 k-points): 10 s on 4 vCPUs (Intel Xeon 6975P-C).", "Our DFT code, r²SCAN DFPT Γ-point phonons, permittivity and Born charges with their ground state (12 atoms, 72 k-points, further k-points of its own for the field's response): 55 s on 4 vCPUs (Intel Xeon 6975P-C).", "pydefect, finite-size charge corrections, 8 runs: 2 to 3 s each on 4 vCPUs, summing to 20 s.", "Our DFT code, r²SCAN relaxation of a supercell's atoms, to compare its spins, 2 runs (97 atoms, 1 k-point): 47 s (2 steps) and 2.5 min (spin-polarised, 3 steps) on 4 vCPUs.", "Our DFT code, DD-RSH-CAM single point of a supercell, to compare its spins, 2 runs (97 atoms, 1 k-point): 6.1 min and 14 min (spin-polarised) on 4 vCPUs.", "Its runs, timed or not, include those on the perfect crystal, and the semilocal search for the defect's structures."]}}